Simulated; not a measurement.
{"property": "hyperfine couplings of a paramagnetic defect, as ESR and ENDOR would see them", "host": "zinc-blende GaAs", "formula": "GaAs", "defect": "As on a site of Ga next to Sn on a site of Ga", "symbol": "As_Ga–Sn_Ga", "charge": 0, "spin_S": "1/2", "method": "Every coupling is calculated by DFT, and not measured, in the plane-wave PAW program VASP 6.6.1 (a patched build), with the tensors as in Szász, Hornos, Marsman and Gali (Phys. Rev. B 88, 075202). Each is under its method's name: the screened hybrid HSE06; DD-PBE0, an unscreened hybrid with a share of 1/ε∞ = 0.086 of exact exchange (with ε∞ from r²SCAN in our DFT code); the meta-GGA r²SCAN; or the GGA PBEsol. With less exact exchange a trapped carrier tends to spread further. The cell has 216 sites, on r²SCAN's lattice from our DFT code, with one mean-value k-point, a cutoff of 400 eV and the PAW files As_GW, Ga_GW and Sn_d_GW. The starting structure and the spin came from an earlier search over sites, shapes and spins, in r²SCAN and HSE06 in our DFT code. HSE06 relaxed it at that spin, aiming at forces under 0.05 eV/Å. Each method was then made self-consistent at that one structure and spin, from HSE06's orbitals. To show the one k-point's error, which is probably smaller in the hybrids, PBEsol was also run on a 2×2×2 Monkhorst–Pack mesh. It leaves out the frozen core's polarisation at As, Ga and Sn. No quadrupole coupling is given for Ga, as the field gradient there depends too much on the PAW file or on spin–orbit coupling. The calculation is scalar-relativistic, with no spin–orbit coupling, and so has no g shift and no orbital term. It has no vibrations either. Nuclear spins, moments and abundances are from EasySpin's table, after Stone (IAEA INDC(NDS)-0658 and 0650).", "lab_check": "For nuclei other than transition-metal guests' own, the method passed its check against 73 measured couplings of 45 centres: HSE06's median error in a coupling's size was 7%, with 65 within 30%. DD-PBE0's was 7%, r²SCAN's 10% and PBEsol's 19%. HSE06's median error in 16 measured quadrupole couplings' sizes was 8%, and 58 of 71 centres had the point group of their source's model. Signs weren't checked, and many of the measured values were read from abstracts or from others' tables. Another 8 measured centres have no finished calculation.", "known_error": "In tests in HSE06 on a few centres, the largest coupling of the atom with the most spin changed by up to 7% in a cell twice as large (5 centres, in SiC, AlN, Si₃N₄ and HfO₂), by up to 3% with a higher cutoff and finer grids (9 centres), and by under 1% when relaxed further (10). In the first two of those tests, weaker couplings changed by up to 11% and 6%. All of those were at the Γ point. For five more centres in smaller cells of InGaZnO₄, In₂O₃ and ZnO, three of them at a mean-value point, the higher cutoff and finer grids changed none by over 4%. In narrower gaps the spin reaches further, and the errors are larger: for Se⁺ in Si, in PBEsol, 512 sites on a mesh changed the nearest Si's coupling by about 20%, and a weaker one by over a factor of two. Each PAW file was tested on a few small radicals or free ions, against all-electron X2C in PySCF in the same functional, with the coupling's operator by our own code. Each isotope below has VASP's error in a for the worst test with s-like spin, and for the worst with pure p or d spin, whose a comes from polarisation alone, where there was such a test. Those errors are percentages of the all-electron HSE06 value, and a positive one lies on the side away from zero. With p or d spin, much of r²SCAN's and PBEsol's difference from HSE06 in a is this error in the core's treatment, so b and the atoms' spins compare the functionals more fairly. The field gradients weren't tested in that way. Quadrupole couplings of B, Zn, Ga, Ge and In may be somewhat off. Searching 61 defects again, with three times the random moves, found a lower state at 7 of their 183 stable charges (4%).", "definitions": "Couplings are for H = S·A·I, with the state's whole spin S, and include the sign of the isotope's magnetic moment. The isotropic part a is the contact term. The axial part b is half of the dipolar principal value of largest size, so an axial tensor has a + 2b along its axis and a − b across it. At g = 2, 28.0 MHz splits a line by 1 mT. Vzz is the electric field gradient's principal value of largest size, and η is |Vxx − Vyy|/|Vzz|. In the methods other than HSE06, b and Vzz are from the principal values whose axes lie nearest to HSE06's. An atom's spin is the net spin, in electrons, of all the space that is nearer to it than to any other atom, so a vacancy's is shared among its neighbours. The parts by angular momentum are those within its PAW sphere, which misses much of a diffuse orbital and can take in some of a neighbour's. Places are in Å from the defect's middle. They and the axes are in the Cartesian frame of the primitive cell below. A small v is a vacancy.", "structure_in_HSE06": {"in_words": "One As lies between the sites, with 3 As at 2.51 Å and 3 Ga at 3.22 to 3.23 Å. One Sn lies on a 4-fold site of Ga, with 4 As at 2.57 to 2.61 Å. A 4-fold site of Ga is empty, 1.10 Å from the As and 3.92 Å from the Sn. Those two atoms are 4.87 Å apart. A host's atom between the sites, with an empty site beside it, has sometimes just swung aside, with its bonds whole.", "atoms_as_element_x_y_z_spin": ["As 1.35 -0.45 1.35 0.35", "Sn -2.06 0.27 -2.06 0.01", "As -0.47 1.52 -0.47 0.03", "As 2.23 -1.32 -0.83 0.10", "As -0.83 -1.32 2.23 0.10", "As 2.23 1.74 2.22 0.11", "As -3.61 1.67 -3.61 0.00", "As -0.65 -1.29 -3.61 0.00", "As -3.61 -1.29 -0.65 0.00", "Ga 3.58 0.21 3.58 0.01", "Ga 3.58 -2.68 0.69 0.01", "Ga 0.69 -2.68 3.58 0.01"]}, "spin_on_all_atoms_by_element": {"HSE06": {"As": 0.84, "Ga": 0.16, "Sn": 0.01}, "DD-PBE0": {"As": 0.8, "Ga": 0.19, "Sn": 0.01}, "r²SCAN": {"As": 0.83, "Ga": 0.16, "Sn": 0.01}, "PBEsol": {"As": 0.75, "Ga": 0.24, "Sn": 0.01}, "PBEsol on the mesh": {"As": 0.72, "Ga": 0.27, "Sn": 0.01}}, "isotopes": {"⁷⁵As": {"I": "3/2", "γ/2π_MHz/T": 7.315, "Q_barn": 0.314, "natural_abundance_percent": 100.0, "tests_on_radicals": {"with s-like spin": {"all_electron_a_in_HSE06_MHz": 1127, "VASP's_error_percent": {"HSE06": 2, "r²SCAN": -3, "PBEsol": 3}}, "with pure p spin": {"all_electron_a_in_HSE06_MHz": -25.0, "VASP's_error_percent": {"HSE06": 43, "r²SCAN": 218, "PBEsol": -30}}, "VASP's_error_in_b_in_HSE06_percent": 1}}, "¹¹⁹Sn": {"I": "1/2", "γ/2π_MHz/T": -15.966, "natural_abundance_percent": 8.59, "tests_on_radicals": {"with s-like spin": {"all_electron_a_in_HSE06_MHz": -4108, "VASP's_error_percent": {"HSE06": -2, "r²SCAN": -3, "PBEsol": 4}}, "with pure p spin": {"all_electron_a_in_HSE06_MHz": -1134, "VASP's_error_percent": {"HSE06": -9, "r²SCAN": -22, "PBEsol": 8}}, "VASP's_error_in_b_in_HSE06_percent": 0}}, "⁶⁹Ga": {"I": "3/2", "γ/2π_MHz/T": 10.248, "Q_barn": 0.171, "natural_abundance_percent": 60.108, "tests_on_radicals": {"with s-like spin": {"all_electron_a_in_HSE06_MHz": 1783, "VASP's_error_percent": {"HSE06": 1, "r²SCAN": -4, "PBEsol": 1}}, "with pure p spin": {"all_electron_a_in_HSE06_MHz": -310, "VASP's_error_percent": {"HSE06": 6, "r²SCAN": 39, "PBEsol": 2}}, "VASP's_error_in_b_in_HSE06_percent": 3}}}, "about_the_shells": "No symmetry was imposed on the runs. The approximate point group has those of the crystal's operations that keep the nearby atoms within 0.07 Å (0.2 Å in a flexible network, if its bonds match), and the main spins and their couplings within 15%, in HSE06 or on a mesh if one was run. Spins and tensors are averaged over it, since the supercell and its k-point often have less symmetry than the defect. Where they split like nuclei by more than that, the group found is too low. A shell is the nuclei of one element that lie about as far from the defect's middle and whose principal values match within about 5% of the largest, by symmetry or by chance. Its values are their mean, and its place, neighbours and axis are those of one of them. Only the defect's own atoms, those with the most spin and the most strongly coupled are given, and none that lies nearly as close to the defect's image in the next cell. The values are for one frozen structure, whose spin can be gathered on fewer atoms than ESR finds. A real centre that hops or tunnels between like distortions shows their average, and one on another of the host's sites may differ.", "approximate_point_group": "Cs", "shells": [{"nucleus": "⁷⁵As", "count": 1, "role": "the defect's own and the one with the most spin in HSE06", "place_Å": "1.35 -0.45 1.35", "neighbours": "3 As at 2.51 Å", "spin_on_each_atom": {"HSE06": 0.35, "DD-PBE0": 0.334, "r²SCAN": 0.353, "PBEsol": 0.3, "PBEsol on the mesh": 0.242}, "spin_in_its_sphere_in_HSE06": {"s": 0.05, "p": 0.166, "d": 0.002}, "isotropic_a_MHz": {"HSE06": 1149, "DD-PBE0": 918, "r²SCAN": 1014, "PBEsol": 719, "PBEsol on the mesh": 785}, "axial_b_MHz": {"HSE06": 130, "DD-PBE0": 120, "r²SCAN": 133, "PBEsol": 105, "PBEsol on the mesh": 82.7}, "principal_values_in_HSE06_MHz": [1410, 1019, 1019], "axis_of_b_in_HSE06": "0.58 -0.57 0.58", "quadrupole_coupling_eQVzz/h_MHz": {"HSE06": -211, "DD-PBE0": -186, "r²SCAN": -200, "PBEsol": -160, "PBEsol on the mesh": -157}, "η_in_HSE06": 0.01}, {"nucleus": "¹¹⁹Sn", "count": 1, "role": "the defect's own", "caution": "Some of these results are doubtful; see the notes after them.", "place_Å": "-2.06 0.27 -2.06", "from_the_nearest_atom_with_the_most_spin_Å": 4.87, "neighbours": "4 As at 2.57 to 2.61 Å", "spin_on_each_atom": {"HSE06": 0.005, "DD-PBE0": 0.006, "r²SCAN": 0.006, "PBEsol": 0.007, "PBEsol on the mesh": 0.007}, "spin_in_its_sphere_in_HSE06": {"p": 0.001, "d": 0.001}, "isotropic_a_MHz": {"HSE06": 4.49, "DD-PBE0": 2.69, "r²SCAN": 2.32, "PBEsol": 7.56, "PBEsol on the mesh": -97.0}, "axial_b_MHz": {"HSE06": -2.56, "DD-PBE0": -2.89, "r²SCAN": -3.3, "PBEsol": -3.27, "PBEsol on the mesh": -2.42}, "principal_values_in_HSE06_MHz": [7.92, 6.17, -0.64], "axis_of_b_in_HSE06": "0.12 0.99 0.12", "notes_on_the_results": {"caution": ["Between the one k-point and the mesh, PBEsol differs by over a third in this shell's largest hyperfine coupling, so every method is rough there."]}}, {"nucleus": "⁷⁵As", "count": 2, "place_Å": "-0.83 -1.32 2.23", "from_the_nearest_atom_with_the_most_spin_Å": 2.51, "neighbours": "3 Ga at 2.43 to 2.45 Å and 1 As at 2.51 Å", "spin_on_each_atom": {"HSE06": 0.104, "DD-PBE0": 0.089, "r²SCAN": 0.098, "PBEsol": 0.072, "PBEsol on the mesh": 0.079}, "spin_in_its_sphere_in_HSE06": {"s": 0.005, "p": 0.047, "d": 0.001}, "isotropic_a_MHz": {"HSE06": 111, "DD-PBE0": 86.2, "r²SCAN": 105, "PBEsol": 70.2, "PBEsol on the mesh": 74.3}, "axial_b_MHz": {"HSE06": 32.2, "DD-PBE0": 27.4, "r²SCAN": 30.2, "PBEsol": 21.7, "PBEsol on the mesh": 24.0}, "principal_values_in_HSE06_MHz": [175, 78.8, 78.7], "axis_of_b_in_HSE06": "-0.42 -0.63 0.65", "quadrupole_coupling_eQVzz/h_MHz": {"HSE06": 48.0, "DD-PBE0": 49.3, "r²SCAN": 48.4, "PBEsol": 53.6, "PBEsol on the mesh": 54.3}, "η_in_HSE06": 0.15}, {"nucleus": "⁷⁵As", "count": 1, "place_Å": "2.23 1.74 2.22", "from_the_nearest_atom_with_the_most_spin_Å": 2.51, "neighbours": "3 Ga at 2.44 to 2.45 Å and 1 As at 2.51 Å", "spin_on_each_atom": {"HSE06": 0.106, "DD-PBE0": 0.091, "r²SCAN": 0.1, "PBEsol": 0.074, "PBEsol on the mesh": 0.081}, "spin_in_its_sphere_in_HSE06": {"s": 0.005, "p": 0.048, "d": 0.001}, "isotropic_a_MHz": {"HSE06": 101, "DD-PBE0": 77.2, "r²SCAN": 96.3, "PBEsol": 62.8, "PBEsol on the mesh": 69.7}, "axial_b_MHz": {"HSE06": 33.4, "DD-PBE0": 28.5, "r²SCAN": 31.5, "PBEsol": 22.6, "PBEsol on the mesh": 24.9}, "principal_values_in_HSE06_MHz": [167, 67.4, 67.3], "axis_of_b_in_HSE06": "0.64 0.43 0.64", "quadrupole_coupling_eQVzz/h_MHz": {"HSE06": 50.7, "r²SCAN": 50.7, "PBEsol": 56.0, "PBEsol on the mesh": 57.3}, "η_in_HSE06": 0.25}, {"nucleus": "⁷⁵As", "count": 1, "place_Å": "-0.47 1.52 -0.47", "from_the_nearest_atom_with_the_most_spin_Å": 3.24, "neighbours": "2 Ga at 2.45 Å and 1 Sn at 2.57 Å", "spin_on_each_atom": {"HSE06": 0.025, "DD-PBE0": 0.027, "r²SCAN": 0.025, "PBEsol": 0.03, "PBEsol on the mesh": 0.018}, "spin_in_its_sphere_in_HSE06": {"s": 0.004, "p": 0.004, "d": 0.001}, "isotropic_a_MHz": {"HSE06": 98.8, "DD-PBE0": 97.7, "r²SCAN": 121, "PBEsol": 79.4, "PBEsol on the mesh": 72.2}, "axial_b_MHz": {"PBEsol": 5.24, "PBEsol on the mesh": 1.31}, "principal_values_in_HSE06_MHz": [105, 95.9, 95.6], "axis_of_b_in_HSE06": "-0.51 0.69 -0.51", "quadrupole_coupling_eQVzz/h_MHz": {"HSE06": 99.4, "DD-PBE0": 92.6, "r²SCAN": 93.2, "PBEsol": 86.6, "PBEsol on the mesh": 88.1}, "η_in_HSE06": 0.49}, {"nucleus": "⁷⁵As", "count": 1, "place_Å": "5.00 1.60 5.00", "from_the_nearest_atom_with_the_most_spin_Å": 5.56, "neighbours": "4 Ga at 2.44 to 2.45 Å", "spin_on_each_atom": {"HSE06": 0.014, "DD-PBE0": 0.014, "r²SCAN": 0.014, "PBEsol": 0.013, "PBEsol on the mesh": 0.012}, "spin_in_its_sphere_in_HSE06": {"s": 0.002, "p": 0.006}, "isotropic_a_MHz": {"PBEsol": 42.7, "PBEsol on the mesh": 64.8}, "axial_b_MHz": {"HSE06": 4.2, "DD-PBE0": 4.19, "r²SCAN": 4.24, "PBEsol": 3.81, "PBEsol on the mesh": 2.87}, "principal_values_in_HSE06_MHz": [60.8, 48.7, 47.6], "axis_of_b_in_HSE06": "0.62 0.48 0.62", "quadrupole_coupling_eQVzz/h_MHz": {"HSE06": -13.4, "r²SCAN": -13.3, "PBEsol": -11.0, "PBEsol on the mesh": -7.84}, "η_in_HSE06": 0.32}, {"nucleus": "⁷⁵As", "count": 2, "place_Å": "-0.71 -4.11 5.00", "from_the_nearest_atom_with_the_most_spin_Å": 5.57, "neighbours": "4 Ga at 2.44 to 2.45 Å", "spin_on_each_atom": {"HSE06": 0.014, "DD-PBE0": 0.014, "r²SCAN": 0.014, "PBEsol": 0.013, "PBEsol on the mesh": 0.012}, "spin_in_its_sphere_in_HSE06": {"s": 0.002, "p": 0.006}, "isotropic_a_MHz": {"PBEsol": 42.3, "PBEsol on the mesh": 62.5}, "axial_b_MHz": {"HSE06": 4.13, "DD-PBE0": 4.14, "r²SCAN": 4.16, "PBEsol": 3.82, "PBEsol on the mesh": 2.82}, "principal_values_in_HSE06_MHz": [60.4, 48.5, 47.4], "axis_of_b_in_HSE06": "0.48 0.62 -0.62", "quadrupole_coupling_eQVzz/h_MHz": {"HSE06": -13.5, "r²SCAN": -13.2, "PBEsol": -10.9, "PBEsol on the mesh": -8.17}, "η_in_HSE06": 0.21}, {"nucleus": "⁶⁹Ga", "count": 2, "place_Å": "6.39 5.86 0.72", "from_the_nearest_atom_with_the_most_spin_Å": 8.1, "neighbours": "4 As at 2.45 to 2.46 Å", "spin_on_each_atom": {"HSE06": 0.005, "DD-PBE0": 0.005, "r²SCAN": 0.005, "PBEsol": 0.006, "PBEsol on the mesh": 0.006}, "spin_in_its_sphere_in_HSE06": {"s": 0.003, "p": 0.002}, "isotropic_a_MHz": {"HSE06": 42.8, "DD-PBE0": 53.2, "r²SCAN": 47.7, "PBEsol": 64.2, "PBEsol on the mesh": 55.0}, "axial_b_MHz": {"HSE06": 0.85, "DD-PBE0": 0.83, "r²SCAN": 0.89, "PBEsol": 0.76, "PBEsol on the mesh": 0.64}, "principal_values_in_HSE06_MHz": [44.5, 42.0, 41.9], "axis_of_b_in_HSE06": "-0.29 -0.48 0.83"}], "agreement_between_methods": {"about": "Each is against HSE06. The overlap is 1 − Σ|s − s′|/Σ(|s| + |s′|) over all atoms, and is 1 where their spins are the same. The counts and the mean are over the shells above that have a principal value of 5 MHz or more in HSE06, and the mean is of the changes' sizes, in the principal value whose axis lies nearest to that of HSE06's largest.", "DD-PBE0": {"overlap_of_the_atoms'_spins": 0.94, "shells_with_the_same_sign_of_a": "8 of 8", "same_strongest_shell": true, "mean_change_in_the_largest_principal_value_percent": 14}, "r²SCAN": {"overlap_of_the_atoms'_spins": 0.97, "shells_with_the_same_sign_of_a": "8 of 8", "same_strongest_shell": true, "mean_change_in_the_largest_principal_value_percent": 8}, "PBEsol": {"overlap_of_the_atoms'_spins": 0.85, "shells_with_the_same_sign_of_a": "8 of 8", "same_strongest_shell": true, "mean_change_in_the_largest_principal_value_percent": 29}}, "host_crystal": {"space_group": "F-43m", "primitive_cell_Å": ["2.8340 -2.8341 0.0000", "-2.8340 0.0000 -2.8340", "2.8340 2.8341 0.0000"], "supercell_matrix": [[3, 6, 3], [3, 0, 3], [3, 0, -3]], "nearest_image_Å": 17}, "run_times": ["a rough start in PBEsol or PBEsol+U, an HSE06 relaxation, and the couplings in HSE06 and then in the three other methods, and in PBEsol on a mesh, in VASP (216 atoms): 10,503 s on 32 vCPUs (AMD EPYC)."]}